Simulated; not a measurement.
{"formula": "La3Bi", "space_group": "Pm-3m", "property": "electric field gradients and quadrupole couplings", "method": {"name": "r²SCAN+rVV10", "program": "dft", "known_error": "In our tests on 74 crystals, 83 quadrupole couplings of various elements lay typically 10% from the measured ones, and within 25% four times in five, though small ones can be far off."}, "notes": ["The gradients are for atoms at rest. Vzz is the tensor's principal value of largest size. A coupling is the size of eQVzz/h, for the isotope's tabulated quadrupole moment Q (Stone, IAEA, INDC(NDS)-0833, 2021).", "Spin–orbit coupling is left out, which can move the gradients at and beside Bi. In our tests it moved some heavy elements' by next to nothing, and Bi's in Bi₂Se₃ by over half."], "structure": {"cell": {"a": 5.032}, "sites": [["La", "3c", 0, 0.5, 0.5], ["Bi", "1a", 0, 0, 0]], "relaxed_in": "r²SCAN+rVV10", "starting_structure": "a calculated one from the Alexandria database"}, "values": {"sites": {"La": {"Vzz_1e21_V_per_m2": 8.52, "asymmetry": 0.0, "Vzz_axis": "along ⟨100⟩", "isotope": "139La", "quadrupole_coupling_size_MHz": 42.4, "highest_NQR_line_MHz": 9.09}, "Bi": {"Vzz_1e21_V_per_m2": 0.0}}}, "ground_state": {"method": "r²SCAN+rVV10", "program": "dft", "energy_above_hull_meV_per_atom": 66, "magnetic_order": "none"}, "notes_on_the_results": {"notes": ["Among the atoms of La, Vzz lies along 3 different directions."]}, "run_times": {"this_property": ["r²SCAN+rVV10 single point with electric field gradients (4 atoms, 8,788 k-points): 11 s on 16 vCPUs (Intel Xeon).", "r²SCAN+rVV10 single point with electric field gradients (4 atoms, 3,456 k-points): 19 s on 4 vCPUs (AMD EPYC).", "Together these used 4.2 vCPU-minutes."]}}